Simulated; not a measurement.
{"formula": "MgIn2Te2Se2", "space_group": "C2", "property": "electronic permittivity and Born charges", "method": {"name": "HSE06 perturbation theory, with the ions held, on the structure from r²SCAN+rVV10", "program": "dft", "known_error": "In our tests of HSE06 on 19 crystals without moments, the electronic permittivity was typically 2% from the measured one, and at worst 35% too low."}, "notes": ["The indices and the reflectance, at normal incidence, hold well below the gap and above the vibrations, and the polarisability is by Clausius and Mossotti's relation. A single permittivity is a mean over directions, and the single index and the reflectance follow from the mean electronic permittivity. The principal indices are listed lowest first, and the birefringence is their spread.", "Tensors have x along a and y in the plane of a and b, and a Born tensor is that of the atom at its site's listed position, with a row for each direction of the field. An element's sites are numbered in the structure's order.", "The structure's stability wasn't tested in HSE06.", "The values leave out spin–orbit coupling.", "The remaining notes are on the crystal's structure and ground state.", "The gap in r²SCAN+rVV10 is typically 20 to 30% too narrow, by our tests.", "With spin–orbit coupling a gap in r²SCAN+rVV10 is usually too narrow, so it needn't be nearer the real one than the gap without."], "structure": {"cell": {"a": 8.548, "b": 11.88, "c": 6.066, "beta": 133.76}, "sites": [["Mg", "2a", 0, 0, 0], ["In", "2a", 0, 0.5098, 0], ["In", "2b", 0, 0.2686, 0.5], ["Te", "4c", 0.225, 0.6492, 0.5089], ["Se", "4c", 0.2443, 0.8795, 0.9829]], "relaxed_in": "r²SCAN+rVV10", "starting_structure": "a calculated one, made by putting other elements into a structure from the Materials Project or the Crystallography Open Database and relaxing it with the learned potential PET-OMat"}, "values": {"electronic_permittivity": 6.57, "refractive_index": 2.56, "principal_refractive_indices": [2.52, 2.555, 2.614], "birefringence": 0.094, "reflectance_below_the_gap": 0.193, "electronic_polarisability_Å3_per_formula_unit": 34.5, "electronic_permittivity_tensor": [[6.83, 0, -0.05], [0, 6.53, 0], [-0.05, 0, 6.36]], "born_charges_e": [{"site": "Mg", "mean": 1.98, "tensor": [[2.1, 0, -0.33], [0, 1.78, 0], [0.55, 0, 2.07]]}, {"site": "In1", "mean": 2.75, "tensor": [[2.63, 0, 0.53], [0, 2.9, 0], [-0.71, 0, 2.73]]}, {"site": "In2", "mean": 2.72, "tensor": [[2.66, 0, -0.43], [0, 2.96, 0], [0.43, 0, 2.55]]}, {"site": "Te", "mean": -1.65, "tensor": [[-1.3, -0.79, -0.08], [-0.44, -1.67, -0.03], [-0.23, 0, -1.99]]}, {"site": "Se", "mean": -2.08, "tensor": [[-2.4, -0.07, 0.19], [-0.19, -2.15, 0.65], [0.1, 0.5, -1.69]]}]}, "ground_state": {"method": "r²SCAN+rVV10", "program": "dft", "energy_above_hull_meV_per_atom": 41, "magnetic_order": "none"}, "run_times": {"this_property": ["HSE06 single point (7 atoms, 3×3×3 k-mesh): 15 s on 16 vCPUs (AMD EPYC).", "HSE06 DFPT permittivity and Born charges with their ground state (7 atoms, 3×3×3 k-mesh, 6×6×6 k-mesh for the field's response in a reduced basis, 8×8×8 k-mesh for the sum of the electric susceptibility, 2×2×2 k-mesh for the exact exchange in that response): 13 min on 32 vCPUs (AMD EPYC).", "Together these used 7.1 vCPU-hours."]}}